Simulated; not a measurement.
{"formula": "RbSe2Br6", "space_group": "C2/c", "property": "Bader charges", "method": {"name": "r²SCAN+rVV10, with Bader's analysis of the density", "program": "our DFT code", "known_error": "In our tests on over 100 crystals, our DFT code's and VASP's mean charges of an element differed by 0.01 e in the median, and by about 0.3 e at most, in perchlorates, where our DFT code's match a calculation with all the electrons."}, "notes": ["Sites are numbered by element in the order of the structure's list, and are given only where an element's atoms differ by 0.05 e or more.", "A Bader charge is not an oxidation state: in a salt it's usually smaller, and in an alloy it also counts how the atoms share the space.", "Our own script averages the atoms' charges, and gives any maximum of the density on a bond between two like atoms of a non-metal or metalloid to those atoms.", "The remaining notes are on the crystal's structure and ground state.", "r²SCAN+rVV10 can choose the wrong magnetic order, or give one to a crystal that really has none."], "caution": "The crystal's structure or ground state is in some doubt; see the notes after the results.", "values": {"mean_charges_e": {"Rb": 0.87, "Se": 0.55, "Br": -0.33}, "charges_of_unlike_sites_e": {"Br1": -0.37, "Br2": -0.33, "Br3": -0.28}, "mean_basin_volumes_Å3": {"Rb": 28.8, "Se": 25.2, "Br": 37.7}}, "structure": {"cell": {"a": 14.443, "b": 12.095, "c": 8.066, "beta": 106.2}, "sites": [["Rb", "4e", 0, 0.1952, 0.25], ["Se", "8f", 0.2492, 0.1386, 0.8186], ["Br", "8f", 0.1142, 0.0418, 0.6116], ["Br", "8f", 0.1173, 0.2552, 0.9382], ["Br", "8f", 0.1271, 0.4508, 0.2816]], "relaxed_in": "r²SCAN+rVV10", "starting_structure": "a calculated one from the Alexandria database"}, "ground_state": {"method": "r²SCAN+rVV10", "program": "our DFT code", "energy_above_hull_meV_per_atom": 117, "magnetic_order": "antiferromagnetic", "kind_of_order_is_decided_in_this_method": false}, "notes_on_the_results": {"notes": ["The basins leave out 10% of the cell, where the density is under 0.001 electrons per bohr³.", "The remaining notes are on the crystal's structure and ground state.", "The crystal's relaxation moved far from the starting structure.", "The magnetic order is undecided, since the lowest states are too close to rank with confidence.", "The gap depends on the order: in r²SCAN+rVV10 and on the same k-points, another state, with a net moment of 1.0 μB per formula unit, has a gap that is 0.09 eV narrower.", "In r²SCAN+rVV10, a gap as narrow as this crystal's is often half the real one, or less."]}, "run_times": {"this_property": ["Our DFT code, r²SCAN+rVV10 single point with Bader charges (36 atoms, 32 k-points, spin-polarised): 98 s on 16 vCPUs (Intel Xeon)."]}}